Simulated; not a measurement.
{"formula": "Ca2Ir3AlSi4", "space_group": "P-4m2", "property": "orbital make-up of the electronic states", "method": {"name": "r²SCAN, with Löwdin's projections of the states", "program": "our DFT code", "known_error": "In our tests on 61 crystals, our DFT code and VASP agreed within 0.05 eV on a centre and 1 point on a share nine times in ten, but another choice of orbitals often changes a share by 10 to 60% of itself, and typically moves a centre by 0.1 eV, or by 0.3 for an early metal's d and 0.7 for a metal's p."}, "notes": ["Our DFT code projects the states on free atoms' orbitals, made orthogonal by Löwdin's method, and our own script averages over energy, so counts and shares are approximate.", "A shell's centre is the mean energy of the middle 80% of its filled states, over all its element's atoms, and its marks are the means around their 10% and 90% points. Its count includes its share of the bonds, so a formally empty shell has one too.", "Energies are from the Fermi level, and states are counted down to −12 eV, or −17 for Al 3p and Si 3p. A shell may have gaps between its marks, so its centre is a mean and needn't be a level. Weight in a distant band can pull a mark far out, and the centre too.", "Densities of states are of both spins, and are converged to about 5%, except beside narrow peaks and in dips. Those at the Fermi level are averaged over about 0.1 eV, so beside a steep edge they take in its tail.", "The rest of the states lies in shells that aren't named, such as most elements' outer s, or in no orbital, as between the atoms. Most metals' empty p shells aren't projected on, so their neighbours' counts and shares take in part of that weight.", "The empty d shell of Ca is projected on for the shares, and not for the counts.", "The d shell of Ca is wide enough to take in part of the neighbours' states, so its weight at the Fermi level can be too high.", "These states are calculated without spin–orbit coupling, which would split Ir 5d."], "structure": {"cell": {"a": 4.032, "c": 10.437}, "sites": [["Ca", "2g", 0, 0.5, 0.2537], ["Ir", "1a", 0, 0, 0], ["Ir", "2g", 0, 0.5, 0.6248], ["Al", "1b", 0.5, 0.5, 0], ["Si", "1c", 0.5, 0.5, 0.5], ["Si", "1d", 0, 0, 0.5], ["Si", "2g", 0, 0.5, 0.8575]], "relaxed_in": "r²SCAN", "starting_structure": "a calculated one from the Alexandria database"}, "values": {"filled_shells": {"Ir 5d": {"electrons_per_atom": 8.3, "centre_eV": -3.35, "lower_mark_eV": -5.8, "upper_mark_eV": -1.3}, "Al 3p": {"electrons_per_atom": 2.3, "centre_eV": -4.63, "lower_mark_eV": -9.3, "upper_mark_eV": -1.0}, "Si 3p": {"electrons_per_atom": 3.0, "centre_eV": -4.03, "lower_mark_eV": -7.3, "upper_mark_eV": -0.7}}, "states_at_the_fermi_level_per_eV_per_atom": 0.49, "mean_states_per_eV_per_atom_in_ranges_from_the_fermi_level": {"−1.5 to 0 eV": 0.45, "−0.3 to 0 eV": 0.47, "0 to 0.3 eV": 0.5, "0 to 1.5 eV": 0.36}, "shares_at_the_fermi_level_percent": {"Ir 5d": 35, "Si 3p": 33, "Ca 3d": 15, "Al 3p": 4, "the rest": 12}, "states_at_the_fermi_level_per_eV_per_atom_of_its_element": {"Ca 3d": 0.37, "Ir 5d": 0.58, "Al 3p": 0.2, "Si 3p": 0.41}}, "ground_state": {"method": "r²SCAN", "program": "our DFT code", "energy_above_hull_meV_per_atom": 79, "magnetic_order": "none"}, "notes_on_the_results": {"notes": ["Within 1.5 eV of the Fermi level the density of states, per eV and atom and averaged over about 0.1 eV, is highest (0.53) at −1.15 eV. Within 1.5 eV of the Fermi level it is lowest (0.24) at +1.15 eV."]}, "run_times": {"this_property": ["Our DFT code, r²SCAN single point with density of states, 2 runs (10 atoms, 324 k-points, 1,792-point k-mesh for the density of states): 15 to 22 s each on 16 vCPUs (AMD EPYC).", "Of these, the runs added for the analysis of the shells (methods run: r²SCAN) used 5.9 vCPU-minutes.", "Of these, the runs added for the analysis of the Fermi level (methods run: r²SCAN) used 4.0 vCPU-minutes.", "A calculation may also rest on runs that weren't added for it."]}}